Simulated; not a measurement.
{"formula": "Na2NiRh3F12", "space_group": "R-3m", "property": "magnetic ground state among collinear orders", "method": {"name": "r²SCAN+U (U = 2.4 eV on Ni)", "program": "dft", "known_error": "On oxides and halides with a U in our tests, it told rightly whether a magnet has a net moment or is an antiferromagnet in 158 of 184, missed measured ordered moments by 0.3 μB on average, and gave an order to 10 of 11 that really have none. Its competing phases and elements may have used any of our builds. Put on one zero, their energies agreed within 0.13 meV per atom in nine of ten, but about one magnetic run in fifty ended in another state."}, "notes": ["The moments are spins alone, and a site's is that within a sphere whose radius is about 0.4 of its atom's shortest bond.", "A label such as F2 counts that element's sites, in the structure's order."], "caution": "Some of these results are doubtful; see the notes after them.", "values": {"magnetic_order": "ferromagnetic", "kind_of_order_is_decided_in_this_method": true, "net_moment_μB_per_formula_unit": 1.0, "magnetisation_T": 0.041, "site_moments_μB": {"Ni": 1.75, "Rh": -0.24, "F2": 0.03}, "spin_polarisation_at_fermi_level_percent": -100, "whole_band_gap_of_the_insulating_spin_eV": 1.74}, "structure": {"cell": {"a": 7.429, "c": 17.941}, "sites": [["Na", "6c", 0, 0, 0.2983], ["Ni", "3a", 0, 0, 0], ["Rh", "9d", 0.5, 0, 0.5], ["F", "18h", 0.1265, 0.8735, 0.2], ["F", "18h", 0.1327, 0.8673, 0.9416]], "relaxed_in": "r²SCAN+U (U = 2.4 eV on Ni)", "starting_structure": "a calculated one from the Alexandria database"}, "ground_state": {"method": "r²SCAN+U", "program": "dft", "energy_above_hull_meV_per_atom": 120}, "notes_on_the_results": {"notes": ["By their coarse meshes of k-points, the list's energies can be several meV off.", "The polarisation is averaged over about 0.1 eV, and is negative since it favours the minority spin.", "This is the lowest state found from 14 collinear starts. The list's distances and energies, per Ni, are from rougher runs with fewer k-points, on the structure relaxed from parallel spins. With the full k-points, and relaxed only where that promised a gain, the best other state lies 4.9 meV per Ni higher. The list leaves out further states, from +83 up.", "The electrons with a U may settle in several states, and this is the lowest that a search found in this cell.", "The ground state's Fermi level lies about 0.1 eV above a gap of about 0.9 eV, with 1 electron between them for every 18 atoms. It is a half-metal, with its gap in the majority spin.", "The crystal comes out as a metal with its U, which suits insulators: a U favours moments, and an order of charges or orbitals that would open a gap can be missed."]}}